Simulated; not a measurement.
{"formula": "KPdF6", "space_group": "R-3m", "property": "electric field gradients and quadrupole couplings", "method": {"name": "r²SCAN", "program": "dft", "known_error": "In our tests on 74 crystals, none a known magnet or with a U, 83 quadrupole couplings lay typically 10% from the measured ones, but small ones can be far off, and in four salts with nearly degenerate d orbitals Fe's Mössbauer splittings were mostly 1.6 to 3 times too large."}, "notes": ["The gradients are for atoms at rest. Vzz is the tensor's principal value of largest size. A coupling is the size of eQVzz/h, for the isotope's tabulated quadrupole moment Q (Stone, IAEA, INDC(NDS)-0833, 2021).", "The gradients are those of the magnetic state, whose order, uneven filling of the orbitals or slight distortion can give a site a gradient or an asymmetry that the structure's symmetry forbids. Where it makes a site's atoms differ, the largest is given. An NQR line leaves out the hyperfine field of that order, which would split it.", "The remaining notes are on the crystal's structure and ground state.", "Without a U, r²SCAN can turn an insulating oxide or halide with moments into a metal.", "r²SCAN can give a metal moments that are too large, or that the real one lacks, and can choose the wrong order."], "caution": "Some of these results are doubtful; see the notes after them.", "values": {"sites": {"K": {"Vzz_1e21_V_per_m2": 0.86, "asymmetry": 0.0, "Vzz_axis": "along c", "isotope": "39K", "quadrupole_coupling_size_MHz": 1.26, "highest_NQR_line_MHz": 0.628}, "Pd": {"Vzz_1e21_V_per_m2": null}, "F": {"Vzz_1e21_V_per_m2": 21.4, "asymmetry": 0.22}}}, "structure": {"cell": {"a": 7.453, "c": 7.222}, "sites": [["K", "3a", 0, 0, 0], ["Pd", "3b", 0, 0, 0.5], ["F", "18h", 0.1173, 0.8827, 0.6539]], "relaxed_in": "r²SCAN", "starting_structure": "a calculated one, made by putting other elements into a structure from the Materials Project or the Crystallography Open Database and relaxing it with the learned potential PET-OMat"}, "ground_state": {"method": "r²SCAN", "program": "dft", "energy_above_hull_meV_per_atom": 0, "magnetic_order": "ferromagnetic"}, "notes_on_the_results": {"notes": ["In 10²¹ V/m², Vzz comes out as −8.91 (asymmetry 0.00) at Pd. That isn't given as a value, since it's what is left of large parts that cancel, on which our codes have disagreed.", "At F, a coarser mesh of k-points may change the gradient by up to a quarter, or by 0.04 × 10²¹ V/m² where it is small.", "The remaining notes are on the crystal's structure and ground state.", "The Pd ions lie on a symmetry axis and, by a rough count from the net moment, may have their d level partly filled. Uniform strains that split it led to no clearly lower state, but no run started from a Jahn–Teller distortion that alternates from ion to ion. So r²SCAN could have missed a gap that needs such a distortion, or an order of the orbitals or charges."]}, "run_times": {"this_property": ["r²SCAN single point with electric field gradients, 2 runs (8 atoms, spin-polarised): 31 s (2,000 k-points) and 65 s (4,394 k-points) on 16 vCPUs (Intel Xeon)."]}}